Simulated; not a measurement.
{"material": "amorphous SiO₂/largely crystalline HfO₂ with an oxide layer of 75% Ce and 25% Eu", "family": "dipole layers between amorphous silica and largely crystalline hafnia", "design": {"dopant": "Eu", "codopant": "Ce", "share": 75}, "added_cations_1e14_per_cm2": {"Ce": 5.44, "Eu": 1.81}, "method": "Learned potentials made this structure. NEP89 quenched the two films, and PET-MAD relaxed them, and then, with every mass set to 25 u, melted the middle of the stack at 5000 K, held it at 3200 K for 4.5 ps, cooled it to 1400 K in 9 ps and then to 100 K, and relaxed it. r²SCAN in VASP at 420 eV (PAW, Γ point, dipole correction) then relaxed it for up to 12 steps, towards 0.12 eV/Å. Atoms tagged 0 stayed where the potentials put them, and those tagged 2 moved as one body. A threshold shift is the vacuum step of a blank, which is the same stack with a layer of HfO₂, less this stack's. The learned potential is poor for open 4f shells, so it melted Y in place of Eu, and only the DFT relaxation tells the two apart. There Eu is trivalent, with its 4f electrons held in the core, so their levels are left out of the gap. Our DFT code has no PAW file of Eu, Gd or Yb with 4f in the core, so VASP calculated these cells. The undoped ones are our DFT code's.", "check_against_measurements": "This method missed its check: for six elements, differences between mean shifts were 0.32 V off, where 0.25 was allowed and predicting no change gives 0.44. That supports a large change's direction, and not its size. The other quantities are unchecked. No measured shift was compared for Ce. No measured shift was compared for Eu.", "limits": "There is no silicon channel, gate metal or fixed charge, and the layer was put at the interface by hand. The potentials have no explicit long-range electrostatics. PET-MAD's energies favour large dipoles more than r²SCAN's do, so it probably exaggerates differences between layers. The slab's free faces can set its gap. The melt's height is fixed by an assumed volume for each oxide, which the added thickness mostly repeats.", "note": "This is one small glass. Its step scatters from glass to glass by 0.6 to 1.2 V, depending on the layer, so only the mean of many is a prediction. A state's shares are of its weight inside VASP's PAW spheres, and another division would give other shares.", "zero_of_the_shifts": "The blank only adds HfO₂ to HfO₂, which should shift nothing, yet its vacuum step lies 0.26 ± 0.05 V from that of the stack with no layer, for an unknown cause. So the zero of these shifts is unsure by about that much, and those from the blank were mostly more negative than the measured ones.", "threshold_shift_of_all_cells_V": {"mean": -0.483, "standard_error": 0.062, "cells": 123, "mean_from_the_stack_with_no_layer": -0.203}, "left_out_of_the_mean_because": "the gap was under 0.2 eV", "r2SCAN": {"vacuum_step_hafnia_less_silica_eV": -0.571, "slab_gap_eV": 0.067, "highest_filled_state_shares": {"O": 0.93, "Si": 0.0, "Hf": 0.07, "Ce": 0.0, "Eu": 0.0}, "lowest_empty_state_shares": {"O": 0.01, "Si": 0.0, "Hf": 0.0, "Ce": 0.99, "Eu": 0.0}, "threshold_shift_V": -0.52, "largest_force_left_eV_per_angstrom": 1.109, "dopants": {"Ce": {"effective_coordination_number": 4.36, "oxygen_bond_angstrom": 2.207, "share_of_its_oxygens_on_Si": 0.54, "share_of_its_oxygens_on_Hf": 0.5}, "Eu": {"effective_coordination_number": 5.22, "oxygen_bond_angstrom": 2.305, "share_of_its_oxygens_on_Si": 0.42, "share_of_its_oxygens_on_Hf": 0.58}}, "Si_O_Si_bridges": 40, "oxygens_on_one_Si": 16, "O_O_bonds": 0}, "structure_from_the_learned_potentials": {"cell_angstrom": [10.5, 10.5, 30.0], "elements": "O O O Si O O Si Si O O O O O O Si O O Si Si O O O Si O O Si Si Si Si O O O Si Si O O O O O O O O O Si O Si O O O O O O Si Si Si O Si O Si O Si O O Si O Si Si O O O O O O O Hf Hf O O O Hf O O O Hf O Hf Hf O O O O Hf O Hf O O Hf O Hf O Hf O O Hf O Hf O O O O O O Hf O O O O Hf Hf Hf O O O O O Hf O Hf O O O Hf Hf Hf O O Hf O Hf O O O O O O Ce O O O Eu Ce O Ce Ce O O O Ce O O O Eu Ce O O O O", "tags": "01010100010011000111100111110000001010000111001100110011100000001111001121211112211112222111111121111222212212222111221122211112121121122122112111111111111111111111111", "positions_angstrom": [[1.491, 1.993, 9.024], [10.154, 4.328, 12.911], [9.067, 2.102, 5.518], [3.875, 0.165, 14.189], [9.126, 8.83, 7.675], [2.244, 4.254, 10.401], [10.117, 4.784, 8.399], [3.852, 3.66, 6.687], [1.049, 8.034, 7.742], [2.588, 7.745, 10.344], [8.272, 7.332, 5.675], [5.706, 0.946, 8.245], [7.013, 2.064, 9.993], [0.226, 10.162, 9.217], [5.2, 6.271, 7.301], [8.322, 10.027, 5.48], [3.523, 3.583, 8.247], [1.124, 0.727, 10.035], [2.515, 4.935, 11.858], [8.329, 5.918, 12.033], [0.6, 8.591, 12.236], [2.605, 4.09, 5.774], [10.39, 8.672, 8.678], [3.222, 0.888, 12.807], [5.953, 0.41, 20.533], [6.905, 3.267, 11.031], [6.209, 9.452, 10.969], [9.321, 4.683, 11.563], [1.323, 4.971, 6.149], [8.034, 4.657, 5.872], [4.728, 7.453, 6.295], [4.507, 6.543, 8.749], [7.152, 0.854, 8.996], [3.943, 8.838, 6.591], [9.976, 4.809, 10.028], [4.949, 4.838, 6.597], [8.442, 3.325, 11.493], [9.481, 3.463, 7.695], [6.614, 1.457, 5.799], [8.233, 0.871, 7.777], [0.058, 4.29, 5.409], [7.246, 9.971, 9.827], [5.174, 0.142, 11.305], [3.872, 7.902, 9.409], [1.112, 4.947, 7.777], [1.286, 8.006, 6.13], [0.501, 1.318, 11.371], [3.761, 2.211, 10.499], [4.82, 10.1, 6.164], [6.773, 6.34, 7.562], [7.003, 9.558, 15.536], [10.449, 7.667, 9.968], [9.26, 3.594, 6.078], [5.319, 1.043, 6.654], [2.721, 3.005, 9.507], [6.232, 6.545, 13.833], [3.693, 0.777, 11.245], [9.29, 6.03, 7.76], [9.034, 8.709, 6.051], [0.013, 8.662, 5.401], [8.076, 6.075, 6.678], [2.578, 8.879, 5.741], [1.52, 6.485, 5.652], [8.101, 0.973, 6.154], [9.158, 7.44, 14.647], [1.146, 7.553, 11.117], [9.507, 0.804, 15.283], [0.27, 1.839, 15.47], [3.565, 8.89, 8.17], [4.25, 2.17, 6.258], [2.559, 10.47, 10.414], [5.975, 3.154, 12.349], [6.935, 5.358, 23.892], [8.348, 1.395, 16.231], [4.223, 5.595, 23.992], [2.555, 2.18, 19.257], [2.257, 5.642, 18.527], [2.617, 0.724, 20.496], [0.125, 7.227, 20.94], [4.34, 1.692, 24.032], [8.247, 0.243, 24.034], [1.064, 7.872, 16.743], [4.792, 1.378, 14.728], [9.036, 8.084, 20.144], [9.962, 9.781, 15.706], [7.005, 7.285, 23.206], [1.441, 3.551, 22.423], [5.302, 7.308, 24.425], [0.021, 3.475, 24.011], [9.991, 3.97, 19.305], [0.586, 1.674, 18.589], [9.536, 7.638, 16.784], [2.741, 9.22, 18.334], [9.775, 1.148, 20.078], [8.367, 1.33, 21.634], [4.266, 7.274, 19.353], [9.598, 9.065, 23.827], [3.266, 9.313, 21.937], [3.826, 5.298, 19.93], [7.204, 6.955, 16.472], [6.415, 2.104, 19.598], [8.064, 8.043, 24.599], [8.35, 6.168, 22.061], [9.213, 5.095, 23.586], [5.73, 1.942, 22.599], [6.122, 7.16, 18.224], [2.754, 2.101, 22.95], [4.933, 5.382, 22.177], [8.182, 1.264, 18.874], [2.369, 5.007, 23.429], [3.018, 10.484, 24.191], [8.522, 8.998, 22.117], [6.425, 3.863, 22.444], [5.855, 1.586, 17.68], [8.599, 8.988, 17.995], [4.439, 3.149, 19.365], [10.296, 6.755, 24.072], [4.213, 8.922, 23.661], [5.771, 8.078, 15.092], [5.491, 3.591, 17.099], [4.67, 3.642, 24.506], [5.531, 0.002, 24.152], [8.058, 3.282, 23.49], [2.959, 1.426, 17.484], [10.154, 9.816, 20.108], [0.604, 5.585, 19.873], [6.905, 3.714, 20.619], [9.424, 1.787, 23.369], [9.299, 0.697, 13.665], [0.245, 0.337, 23.979], [7.218, 7.296, 19.794], [7.178, 10.42, 17.323], [6.867, 0.102, 22.526], [2.818, 7.397, 17.603], [2.096, 3.819, 20.449], [2.916, 7.335, 23.887], [1.727, 0.205, 22.458], [7.355, 3.687, 18.004], [1.333, 6.812, 22.68], [5.838, 8.756, 22.258], [0.382, 1.795, 21.781], [0.102, 4.978, 21.936], [0.875, 8.781, 22.795], [2.413, 6.242, 21.012], [1.398, 6.138, 11.875], [1.573, 0.021, 16.914], [7.083, 8.698, 12.085], [5.183, 8.276, 10.368], [5.806, 9.195, 18.155], [4.272, 9.488, 20.017], [9.282, 3.307, 17.5], [4.641, 9.265, 13.94], [9.255, 8.993, 13.255], [8.091, 5.411, 14.67], [2.369, 3.77, 12.998], [9.419, 5.29, 16.255], [6.47, 4.675, 10.329], [4.555, 3.387, 13.965], [3.936, 3.859, 15.838], [5.162, 5.292, 18.199], [4.04, 5.487, 12.091], [0.578, 2.394, 13.198], [6.077, 6.273, 11.627], [9.865, 6.755, 18.626], [6.524, 3.992, 15.352], [4.416, 7.459, 16.422], [2.588, 10.335, 15.111]]}, "structure_after_r2SCAN": {"cell_angstrom": [10.5, 10.5, 30.0], "elements": "O O O Si O O Si Si O O O O O O Si O O Si Si O O O Si O O Si Si Si Si O O O Si Si O O O O O O O O O Si O Si O O O O O O Si Si Si O Si O Si O Si O O Si O Si Si O O O O O O O Hf Hf O O O Hf O O O Hf O Hf Hf O O O O Hf O Hf O O Hf O Hf O Hf O O Hf O Hf O O O O O O Hf O O O O Hf Hf Hf O O O O O Hf O Hf O O O Hf Hf Hf O O Hf O Hf O O O O O O Ce O O O Eu Ce O Ce Ce O O O Ce O O O Eu Ce O O O O", "tags": "01010100010011000111100111110000001010000111001100110011100000001111001121211112211112222111111121111222212212222111221122211112121121122122112111111111111111111111111", "positions_angstrom": [[1.491, 1.993, 9.024], [10.295, 4.268, 12.854], [9.067, 2.102, 5.518], [3.823, 0.275, 14.182], [9.126, 8.83, 7.675], [2.204, 4.28, 10.384], [10.117, 4.784, 8.399], [3.852, 3.66, 6.687], [1.049, 8.034, 7.742], [2.581, 7.812, 10.343], [8.272, 7.332, 5.675], [5.706, 0.946, 8.245], [7.002, 2.058, 10.008], [0.259, 10.164, 9.173], [5.2, 6.271, 7.301], [8.322, 10.027, 5.48], [3.523, 3.583, 8.247], [1.147, 0.714, 10.011], [2.557, 5.047, 11.78], [8.363, 5.845, 12.09], [0.62, 8.69, 12.251], [2.605, 4.09, 5.774], [10.39, 8.672, 8.678], [3.22, 0.996, 12.762], [6.045, 0.477, 20.468], [6.968, 3.329, 10.973], [6.205, 9.454, 10.967], [9.385, 4.632, 11.57], [1.323, 4.971, 6.149], [8.034, 4.657, 5.872], [4.728, 7.453, 6.295], [4.507, 6.543, 8.749], [7.152, 0.854, 8.996], [3.943, 8.838, 6.591], [9.985, 4.817, 10.024], [4.949, 4.838, 6.597], [8.489, 3.286, 11.493], [9.481, 3.463, 7.695], [6.614, 1.457, 5.799], [8.233, 0.871, 7.777], [0.058, 4.29, 5.409], [7.247, 9.971, 9.83], [5.181, 0.154, 11.302], [3.875, 7.906, 9.412], [1.112, 4.947, 7.777], [1.286, 8.006, 6.13], [0.513, 1.269, 11.354], [3.761, 2.261, 10.495], [4.82, 10.1, 6.164], [6.773, 6.34, 7.562], [7.076, 9.573, 15.444], [10.437, 7.708, 9.996], [9.26, 3.594, 6.078], [5.319, 1.043, 6.654], [2.702, 3.027, 9.497], [6.22, 6.59, 13.799], [3.711, 0.818, 11.213], [9.29, 6.03, 7.76], [9.034, 8.709, 6.051], [0.013, 8.662, 5.401], [8.076, 6.075, 6.678], [2.578, 8.879, 5.741], [1.52, 6.485, 5.652], [8.101, 0.973, 6.154], [9.209, 7.442, 14.612], [1.143, 7.631, 11.132], [9.534, 0.867, 15.191], [0.286, 1.9, 15.414], [3.565, 8.89, 8.17], [4.25, 2.17, 6.258], [2.601, 10.488, 10.38], [6.009, 3.461, 12.286], [6.977, 5.448, 23.827], [8.399, 1.433, 16.18], [4.265, 5.685, 23.927], [2.594, 2.268, 19.199], [2.284, 5.71, 18.485], [2.673, 0.832, 20.425], [0.162, 7.31, 20.87], [4.382, 1.782, 23.966], [8.289, 0.333, 23.969], [1.063, 7.924, 16.729], [4.766, 1.478, 14.7], [9.079, 8.175, 20.112], [9.983, 9.828, 15.562], [7.047, 7.375, 23.141], [1.483, 3.641, 22.358], [5.344, 7.398, 24.36], [0.063, 3.565, 23.946], [10.013, 4.011, 19.312], [0.633, 1.755, 18.522], [9.572, 7.634, 16.765], [2.705, 9.254, 18.318], [9.822, 1.256, 20.04], [8.415, 1.421, 21.565], [4.3, 7.318, 19.268], [9.64, 9.155, 23.762], [3.284, 9.422, 21.885], [3.87, 5.358, 19.905], [7.214, 6.988, 16.401], [6.501, 2.156, 19.543], [8.106, 8.133, 24.534], [8.392, 6.258, 21.996], [9.255, 5.185, 23.521], [5.772, 2.031, 22.534], [6.146, 7.211, 18.17], [2.796, 2.191, 22.885], [4.976, 5.472, 22.112], [8.251, 1.336, 18.808], [2.411, 5.097, 23.364], [3.06, 10.574, 24.126], [8.564, 9.088, 22.052], [6.467, 3.953, 22.379], [5.913, 1.616, 17.642], [8.661, 9.062, 17.876], [4.483, 3.196, 19.251], [10.338, 6.845, 24.007], [4.255, 9.012, 23.596], [5.771, 8.128, 15.078], [5.484, 3.621, 17.133], [4.712, 3.732, 24.441], [5.573, 0.092, 24.087], [8.1, 3.372, 23.425], [3.001, 1.43, 17.474], [10.132, 9.919, 20.02], [0.632, 5.648, 19.843], [6.916, 3.779, 20.556], [9.467, 1.877, 23.304], [9.288, 0.752, 13.584], [0.288, 0.427, 23.914], [7.215, 7.519, 19.737], [7.227, 10.457, 17.245], [6.909, 0.192, 22.461], [2.838, 7.446, 17.587], [2.162, 3.911, 20.39], [2.958, 7.425, 23.822], [1.769, 0.295, 22.393], [7.376, 3.709, 17.954], [1.375, 6.902, 22.615], [5.88, 8.846, 22.193], [0.43, 1.896, 21.715], [0.159, 5.069, 21.869], [0.917, 8.871, 22.73], [2.452, 6.329, 20.951], [1.408, 6.213, 11.871], [1.541, 0.072, 16.941], [7.085, 8.706, 12.087], [5.202, 8.27, 10.362], [5.84, 9.24, 17.988], [4.341, 9.547, 19.977], [9.319, 3.344, 17.482], [4.593, 9.359, 14.033], [9.246, 9.034, 13.273], [8.049, 5.46, 14.674], [2.534, 3.934, 12.98], [9.413, 5.318, 16.237], [6.644, 4.739, 10.19], [4.601, 3.492, 13.997], [3.949, 3.928, 15.882], [5.253, 5.336, 18.215], [4.064, 5.687, 11.848], [0.823, 2.35, 13.192], [6.149, 6.254, 11.574], [9.849, 6.789, 18.59], [6.509, 4.044, 15.341], [4.44, 7.477, 16.405], [2.442, 10.564, 15.001]]}, "run_times": ["melt and quench of 2 cells with the learned potential PET-MAD, 64 runs (167 atoms): 2,068 to 5,262 s each on 4 vCPUs (AMD EPYC, Intel Xeon).", "r²SCAN relaxation in VASP, 128 runs (167 atoms): 1,281 to 13,931 s each on 16 vCPUs (AMD EPYC, Intel Xeon).", "HSE06 single point in VASP, 4 runs (167 atoms): 1,666 to 3,541 s each on 16 vCPUs (AMD EPYC, Intel Xeon)."]}